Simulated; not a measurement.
{"material": "TaS₂ on ZnO(000-1)", "family": "contacts to zinc oxide and gallium oxide", "design": {"semiconductor": "ZnO", "face": "(000-1)", "contact": "TaS2"}, "name": "TaS₂ on ZnO(000-1)", "semiconductor": "ZnO", "semiconductor_face": "(000-1)", "contact": "TaS2", "contact_structure": "relaxed from COD 9007815", "contact_space_group": "P6_3/mmc", "spin": "none, so any magnetic order is left out", "terminating_element": null, "segregated_element": null, "method": "Periodic cells of alternating semiconductor and contact, each with two interfaces and its own orientation of the contact, which takes the strain. The learned potential PET-MAD chose each cell's endings and arrangement. Our DFT code then relaxed all but the semiconductor's middle in r²SCAN (PAW, 480 eV). A barrier joins r²SCAN's Fermi level to the bulk's HSE06 band edges through the electrostatic potential in that middle, with spin–orbit coupling in the valence edge. It is the named face's, and the interface energy is the mean of that face's and the opposite one's. The interface energy is against the bulk semiconductor and the strained contact, whose strain energy is the learned potential's, at the chemical potentials given, which are in the middle of any range that is left free, and against the pure element for any added atoms. That with no reservoir has each cell at the potentials that favour it least, of those that the two crystals allow. A relaxation has settled once its forces are under 0.12 eV/Å and the next step promises under 0.03 eV, or once they are under 0.35 eV/Å and two steps have gained under 0.03 eV.", "check_against_measurements": {"summary": "This method failed its comparison with measurements on such contacts. Against published electron barriers of 28 contacts on ZnO and β-Ga₂O₃, it was 0.57 eV off (root mean square), and 0.28 eV too low on average. The difference between two contacts was 0.75 eV off, which is worse than the 0.25 eV of predicting none, as it makes barriers vary with the metal far more than measured ones do. Compounds and interface energies are unchecked. That comparison came before the search was made to favour stoichiometric faces, and a rerun of most of its cases was still worse than predicting none. The calculated gaps of ZnO and β-Ga₂O₃ are only 2.50 and 4.19 eV, against a measured 3.35 (as quoted in Allen's thesis, University of Canterbury, 2008) and 4.88 (as quoted by Mock et al., Physical Review B 96, 245205, 2017), so hole barriers are probably too low. So these values are this method's, and aren't known to be a real contact's.", "properties": {}}, "notes": ["on this polar face the barrier is rough, as the potential's slope in the semiconductor's middle is followed in a straight line to the face", "every interface is clean and at 0 K; the search lets the outer 3 to 4 Å of each crystal mix, which for a reactive metal can take up most or all of the contact, as that may be only 11 Å thick", "the search is short and can miss the lowest arrangement, and the barriers have no image lowering or band bending", "the k-mesh is shifted to leave out the zone's centre, so states at a band's very edge aren't sampled; a negative barrier means that the Fermi level lies in the band, and its size is rough", "VASP supplied the band edges' small steps from the k-mesh to the true extrema, and the spin–orbit shift", "in choosing the cells, any more or less O than a stoichiometric face has was priced at whichever end of the semiconductor's range of chemical potentials favours it least", "the search could add or remove outer atoms, so the element that meets the contact needn't be the one that usually ends this face"], "caution": "Some of these results are doubtful; see the notes after them.", "electron_barrier_eV": 0.71, "hole_barrier_eV": 1.79, "hse06_band_gap_eV": 2.5, "interface_energy_J_per_m2": -0.68, "interface_energy_with_no_reservoir_J_per_m2": 0.32, "values_are": "means over the cells", "cells_without_a_result": 0, "barrier_standard_error_eV": 0.27, "barrier_standard_error_is": "from the 0.27 eV by which such a contact's cells usually scatter", "chemical_potentials_against_the_elements_eV": {"Zn": -1.64, "O": -1.64, "Ta": -1.79, "S": -0.89}, "cells": [{"contact_face": "(0001)", "contact_strains_percent": [-2.9, -2.9], "area_angstrom2": 27.3, "formula": "O27S24Ta13Zn26", "electron_barrier_eV": 0.71, "hole_barrier_eV": 1.79, "interface_energy_J_per_m2": -0.68, "rough_electron_barrier_at_the_opposite_face_eV": -0.37, "k_mesh": [6, 6, 1], "largest_force_eV_per_angstrom": 0.056, "relaxation_settled": true, "thickest_mixed_layer_angstrom": 0.0, "contact_atoms": 37, "contact_atoms_over_3.6_angstrom_from_the_semiconductors": 30, "structure_from_the_learned_potential": {"lattice_angstrom": [[4.858, 2.805, 0.0], [-4.858, 2.805, 0.0], [-1.625, -0.921, 48.904]], "species": ["S", "S", "S", "Ta", "Ta", "Ta", "S", "S", "S", "Zn", "Zn", "Zn", "O", "O", "O", "Zn", "Zn", "Zn", "O", "O", "O", "Zn", "Zn", "Zn", "O", "O", "O", "Zn", "Zn", "Zn", "O", "O", "O", "Zn", "Zn", "Zn", "O", "O", "O", "Zn", "Zn", "Zn", "O", "O", "O", "Zn", "Zn", "Zn", "O", "O", "O", "Zn", "Zn", "Zn", "O", "O", "O", "Zn", "Zn", "O", "O", "O", "Ta", "S", "S", "S", "Ta", "Ta", "Ta", "S", "S", "S", "S", "S", "S", "Ta", "Ta", "Ta", "S", "S", "S", "S", "S", "S", "Ta", "Ta", "Ta", "S", "S", "S"], "cartesian_positions_angstrom": [[0.004, 5.628, -16.236], [-1.615, 2.824, -16.236], [1.624, 2.824, -16.236], [-1.615, 4.691, -14.662], [0.004, 1.886, -14.662], [1.624, 4.691, -14.662], [1.626, 2.822, -13.084], [-1.613, 2.822, -13.084], [0.006, 5.627, -13.084], [1.621, 2.816, -10.735], [-1.617, 2.816, -10.735], [0.002, 5.62, -10.735], [3.242, 3.751, -10.109], [1.622, 0.946, -10.109], [0.003, 3.751, -10.109], [3.242, 3.747, -8.108], [1.622, 0.942, -8.108], [0.003, 3.747, -8.108], [1.622, 2.812, -7.52], [-1.617, 2.812, -7.52], [0.003, 0.007, -7.52], [-1.619, 2.808, -5.519], [0.001, 0.003, -5.519], [1.62, 2.808, -5.519], [1.62, 0.939, -4.922], [-1.618, 0.939, -4.922], [0.001, 3.744, -4.922], [1.619, 0.935, -2.929], [-1.619, 0.935, -2.929], [0.0, 3.74, -2.929], [-1.619, 2.805, -2.296], [0.0, 0.0, -2.296], [1.619, 2.805, -2.296], [-1.619, 2.805, -0.316], [0.0, 0.0, -0.316], [1.619, 2.805, -0.316], [1.619, 0.935, 0.316], [-1.619, 0.935, 0.316], [0.0, 3.74, 0.316], [1.619, 0.935, 2.296], [-1.619, 0.935, 2.296], [0.0, 3.74, 2.296], [-1.619, 2.805, 2.929], [0.0, 0.0, 2.929], [1.619, 2.805, 2.929], [-1.622, 2.8, 4.905], [-0.002, -0.005, 4.905], [1.617, 2.801, 4.905], [1.614, 0.933, 5.534], [-1.622, 0.927, 5.536], [0.002, 3.738, 5.535], [-3.185, 3.699, 7.503], [-0.06, 3.699, 7.504], [-1.622, 0.992, 7.505], [-1.622, 2.798, 8.144], [-0.002, 5.602, 8.137], [1.616, 2.797, 8.138], [1.617, 2.791, 10.038], [-0.002, 5.597, 10.037], [-0.108, 1.918, 10.626], [-3.136, 1.916, 10.626], [-1.62, 4.541, 10.627], [-1.622, 2.792, 11.312], [-3.209, 3.707, 13.226], [-0.039, 3.707, 13.227], [-1.624, 0.96, 13.228], [-1.624, 4.672, 14.849], [0.005, 1.851, 14.849], [1.605, 4.656, 14.85], [-3.236, 3.722, 16.412], [3.234, 3.736, 16.413], [-0.012, 3.723, 16.413], [-3.24, 1.873, 19.763], [3.238, 1.873, 19.763], [-0.001, 1.873, 19.763], [1.617, 0.936, 21.35], [-1.622, 0.936, 21.35], [-0.003, 3.741, 21.35], [-3.24, 1.872, 22.933], [3.238, 1.872, 22.933], [-0.001, 1.872, 22.933], [-0.004, 0.015, 26.225], [1.616, 2.819, 26.225], [-1.623, 2.819, 26.225], [1.617, 0.95, 27.809], [-1.622, 0.95, 27.809], [-0.003, 3.755, 27.809], [-0.001, 0.017, 29.394], [1.619, 2.822, 29.394], [-1.62, 2.822, 29.394]]}, "structure_relaxed_in_r2scan": {"lattice_angstrom": [[4.858, 2.805, 0.0], [-4.858, 2.805, 0.0], [-1.631, -0.936, 48.818]], "species": ["S", "S", "S", "Ta", "Ta", "Ta", "S", "S", "S", "Zn", "Zn", "Zn", "O", "O", "O", "Zn", "Zn", "Zn", "O", "O", "O", "Zn", "Zn", "Zn", "O", "O", "O", "Zn", "Zn", "Zn", "O", "O", "O", "Zn", "Zn", "Zn", "O", "O", "O", "Zn", "Zn", "Zn", "O", "O", "O", "Zn", "Zn", "Zn", "O", "O", "O", "Zn", "Zn", "Zn", "O", "O", "O", "Zn", "Zn", "O", "O", "O", "Ta", "S", "S", "S", "Ta", "Ta", "Ta", "S", "S", "S", "S", "S", "S", "Ta", "Ta", "Ta", "S", "S", "S", "S", "S", "S", "Ta", "Ta", "Ta", "S", "S", "S"], "cartesian_positions_angstrom": [[0.005, 5.626, -16.232], [-1.615, 2.821, -16.232], [1.624, 2.821, -16.232], [-1.615, 4.689, -14.676], [0.005, 1.884, -14.676], [1.624, 4.689, -14.676], [1.624, 2.818, -13.08], [-1.615, 2.818, -13.08], [0.004, 5.623, -13.08], [1.622, 2.816, -10.742], [-1.617, 2.816, -10.742], [0.003, 5.621, -10.742], [3.242, 3.751, -10.114], [1.622, 0.946, -10.114], [0.003, 3.751, -10.114], [3.241, 3.748, -8.124], [1.622, 0.943, -8.124], [0.002, 3.748, -8.124], [1.622, 2.813, -7.514], [-1.617, 2.813, -7.514], [0.002, 0.008, -7.514], [-1.618, 2.809, -5.526], [0.001, 0.004, -5.526], [1.62, 2.809, -5.526], [1.62, 0.939, -4.912], [-1.618, 0.939, -4.912], [0.001, 3.744, -4.912], [1.619, 0.935, -2.929], [-1.619, 0.935, -2.929], [0.0, 3.74, -2.929], [-1.619, 2.805, -2.296], [0.0, 0.0, -2.296], [1.619, 2.805, -2.296], [-1.619, 2.805, -0.316], [0.0, 0.0, -0.316], [1.619, 2.805, -0.316], [1.619, 0.935, 0.316], [-1.619, 0.935, 0.316], [0.0, 3.74, 0.316], [1.619, 0.935, 2.296], [-1.619, 0.935, 2.296], [0.0, 3.74, 2.296], [-1.619, 2.805, 2.929], [0.0, 0.0, 2.929], [1.619, 2.805, 2.929], [-1.621, 2.801, 4.916], [-0.002, -0.004, 4.91], [1.618, 2.801, 4.91], [1.613, 0.934, 5.53], [-1.621, 0.925, 5.53], [0.004, 3.739, 5.53], [-3.193, 3.704, 7.513], [-0.05, 3.705, 7.513], [-1.622, 0.984, 7.514], [-1.622, 2.798, 8.124], [-0.002, 5.602, 8.144], [1.617, 2.797, 8.144], [1.616, 2.794, 10.054], [-0.003, 5.599, 10.054], [-0.11, 1.921, 10.628], [-3.134, 1.921, 10.627], [-1.622, 4.541, 10.628], [-1.622, 2.794, 11.32], [-3.21, 3.708, 13.232], [-0.037, 3.708, 13.232], [-1.623, 0.962, 13.231], [-1.623, 4.68, 14.862], [0.012, 1.847, 14.862], [1.6, 4.652, 14.862], [-3.234, 3.721, 16.418], [3.235, 3.737, 16.419], [-0.013, 3.721, 16.418], [-3.241, 1.875, 19.767], [3.236, 1.875, 19.767], [-0.003, 1.875, 19.767], [1.616, 0.936, 21.35], [-1.622, 0.935, 21.35], [-0.002, 3.741, 21.35], [-3.241, 1.874, 22.928], [3.236, 1.873, 22.928], [-0.003, 1.874, 22.928], [-0.004, 0.014, 26.215], [1.616, 2.819, 26.215], [-1.623, 2.819, 26.215], [1.616, 0.952, 27.794], [-1.623, 0.952, 27.794], [-0.004, 3.756, 27.794], [-0.004, 0.013, 29.375], [1.616, 2.818, 29.375], [-1.623, 2.818, 29.375]]}}], "notes_on_the_results": {"notes": ["a negative interface energy may mean that the two crystals gain by reacting, or may come from where a free chemical potential was put in its range. The barrier is that of the arrangements found, and another search could give a different one", "the search could add or remove atoms at the chemical potentials given, as if from a reservoir, and the interface energy includes what that gained; had the two crystals been their only source, with pure elements left over, the same cells would give 0.32 J/m², or less if those elements reacted in turn"]}, "run_times": ["structure search with the learned potential PET-MAD, 2 runs (90 to 190 atoms): 427 to 945 s each on 16 vCPUs (AMD EPYC).", "r²SCAN relaxation in our DFT code (90 atoms): 156 s on 16 vCPUs (Intel Xeon).", "r²SCAN single point in our DFT code (90 atoms): 463 s on 16 vCPUs (Intel Xeon)."]}